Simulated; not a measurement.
{"formula": "Zr2ON2", "space_group": "P1", "property": "electric field gradients and quadrupole couplings", "method": {"name": "r²SCAN", "program": "dft", "known_error": "In our tests on 74 crystals, 83 quadrupole couplings of various elements lay typically 10% from the measured ones, and within 25% four times in five, though small ones can be far off."}, "notes": ["The gradients are for atoms at rest. Vzz is the tensor's principal value of largest size. A coupling is the size of eQVzz/h, for the isotope's tabulated quadrupole moment Q (Stone, IAEA, INDC(NDS)-0833, 2021). A site's number counts its element's sites in the structure's order.", "The remaining notes are on the crystal's structure and ground state.", "The gap in r²SCAN is typically 20 to 30% too narrow, by our tests."], "caution": "Some of these results are doubtful; see the notes after them.", "structure": {"cell": {"a": 8.772, "b": 8.79, "c": 8.79, "alpha": 109.54, "beta": 109.58, "gamma": 109.24}, "sites": [["Zr", "1a", 0, 0, 0], ["Zr", "1a", 0.0068, 0.5084, 0.5048], ["Zr", "1a", 0.0382, 0.2218, 0.7487], ["Zr", "1a", 0.2224, 0.6781, 0.959], ["Zr", "1a", 0.2477, 0.9625, 0.7192], ["Zr", "1a", 0.256, 0.4627, 0.2156], ["Zr", "1a", 0.2833, 0.2532, 0.4573], ["Zr", "1a", 0.4656, 0.7121, 0.6812], ["Zr", "1a", 0.5044, 0.4338, 0.9285], ["Zr", "1a", 0.5115, 0.9443, 0.4224], ["Zr", "1a", 0.5323, 0.2202, 0.2489], ["Zr", "1a", 0.7083, 0.185, 0.9609], ["Zr", "1a", 0.7449, 0.46, 0.706], ["Zr", "1a", 0.7537, 0.9701, 0.2119], ["Zr", "1a", 0.799, 0.7573, 0.4739], ["Zr", "1a", 0.9705, 0.7193, 0.1848], ["O", "1a", 0.2194, 0.7083, 0.2242], ["O", "1a", 0.2398, 0.1971, 0.6708], ["O", "1a", 0.4912, 0.9791, 0.6772], ["O", "1a", 0.5199, 0.6975, 0.4498], ["O", "1a", 0.7074, 0.6977, 0.1775], ["O", "1a", 0.7987, 0.2406, 0.2464], ["O", "1a", 0.9835, 0.2445, 0.9767], ["O", "1a", 0.9979, 0.7444, 0.9459], ["N", "1a", 0.0168, 0.9573, 0.7511], ["N", "1a", 0.0247, 0.9988, 0.2609], ["N", "1a", 0.0262, 0.7348, 0.4419], ["N", "1a", 0.2036, 0.4568, 0.4345], ["N", "1a", 0.267, 0.743, 0.7593], ["N", "1a", 0.285, 0.2324, 0.202], ["N", "1a", 0.3017, 0.4817, 0.9908], ["N", "1a", 0.4823, 0.2053, 0.9818], ["N", "1a", 0.4821, 0.9363, 0.1691], ["N", "1a", 0.5148, 0.1959, 0.4905], ["N", "1a", 0.523, 0.5135, 0.7274], ["N", "1a", 0.7228, 0.9309, 0.9422], ["N", "1a", 0.7367, 0.5029, 0.4732], ["N", "1a", 0.773, 0.4391, 0.959], ["N", "1a", 0.7863, 0.0122, 0.4854], ["N", "1a", 0.9814, 0.425, 0.7029]], "relaxed_in": "r²SCAN", "starting_structure": "a calculated one from the Materials Project"}, "values": {"sites": {"Zr1": {"Vzz_1e21_V_per_m2": -8.54, "asymmetry": 0.56, "isotope": "91Zr", "quadrupole_coupling_size_MHz": 36.4, "highest_NQR_line_MHz": 10.4}, "Zr2": {"Vzz_1e21_V_per_m2": -8.06, "asymmetry": 0.11, "isotope": "91Zr", "quadrupole_coupling_size_MHz": 34.3, "highest_NQR_line_MHz": 10.3}, "Zr3": {"Vzz_1e21_V_per_m2": 10.8, "asymmetry": 0.75, "isotope": "91Zr", "quadrupole_coupling_size_MHz": 45.8, "highest_NQR_line_MHz": 12.6}, "Zr4": {"Vzz_1e21_V_per_m2": 9.03, "asymmetry": 0.84, "isotope": "91Zr", "quadrupole_coupling_size_MHz": 38.4, "highest_NQR_line_MHz": 10.4}, "Zr5": {"Vzz_1e21_V_per_m2": 12.9, "asymmetry": 0.43, "isotope": "91Zr", "quadrupole_coupling_size_MHz": 54.7, "highest_NQR_line_MHz": 15.9}, "Zr6": {"Vzz_1e21_V_per_m2": 14.2, "asymmetry": 0.61, "isotope": "91Zr", "quadrupole_coupling_size_MHz": 60.6, "highest_NQR_line_MHz": 17.1}, "Zr7": {"Vzz_1e21_V_per_m2": -7.57, "asymmetry": 0.41, "isotope": "91Zr", "quadrupole_coupling_size_MHz": 32.2, "highest_NQR_line_MHz": 9.38}, "Zr8": {"Vzz_1e21_V_per_m2": 7.66, "asymmetry": 0.91, "isotope": "91Zr", "quadrupole_coupling_size_MHz": 32.6, "highest_NQR_line_MHz": 8.74}, "Zr9": {"Vzz_1e21_V_per_m2": -8.13, "asymmetry": 0.79, "isotope": "91Zr", "quadrupole_coupling_size_MHz": 34.6, "highest_NQR_line_MHz": 9.47}, "Zr10": {"Vzz_1e21_V_per_m2": -6.77, "asymmetry": 0.87, "isotope": "91Zr", "quadrupole_coupling_size_MHz": 28.8, "highest_NQR_line_MHz": 7.78}, "Zr11": {"Vzz_1e21_V_per_m2": -5.82, "asymmetry": 0.41, "isotope": "91Zr", "quadrupole_coupling_size_MHz": 24.8, "highest_NQR_line_MHz": 7.21}, "Zr12": {"Vzz_1e21_V_per_m2": -12.7, "asymmetry": 0.74, "isotope": "91Zr", "quadrupole_coupling_size_MHz": 54.1, "highest_NQR_line_MHz": 15.0}, "Zr13": {"Vzz_1e21_V_per_m2": 12.2, "asymmetry": 0.27, "isotope": "91Zr", "quadrupole_coupling_size_MHz": 51.8, "highest_NQR_line_MHz": 15.3}, "Zr14": {"Vzz_1e21_V_per_m2": 14.8, "asymmetry": 0.34, "isotope": "91Zr", "quadrupole_coupling_size_MHz": 62.8, "highest_NQR_line_MHz": 18.4}, "Zr15": {"Vzz_1e21_V_per_m2": -10.8, "asymmetry": 0.79, "isotope": "91Zr", "quadrupole_coupling_size_MHz": 45.8, "highest_NQR_line_MHz": 12.5}, "Zr16": {"Vzz_1e21_V_per_m2": -6.41, "asymmetry": 0.67, "isotope": "91Zr", "quadrupole_coupling_size_MHz": 27.3, "highest_NQR_line_MHz": 7.62}, "O1": {"Vzz_1e21_V_per_m2": 1.75, "asymmetry": 0.58, "isotope": "17O", "quadrupole_coupling_size_MHz": 1.08, "highest_NQR_line_MHz": 0.307}, "O2": {"Vzz_1e21_V_per_m2": 1.81, "asymmetry": 0.67, "isotope": "17O", "quadrupole_coupling_size_MHz": 1.12, "highest_NQR_line_MHz": 0.314}, "O3": {"Vzz_1e21_V_per_m2": -1.65, "asymmetry": 0.97, "isotope": "17O", "quadrupole_coupling_size_MHz": 1.02, "highest_NQR_line_MHz": 0.271}, "O4": {"Vzz_1e21_V_per_m2": 1.85, "asymmetry": 0.77, "isotope": "17O", "quadrupole_coupling_size_MHz": 1.14, "highest_NQR_line_MHz": 0.314}, "O5": {"Vzz_1e21_V_per_m2": 1.94, "asymmetry": 0.59, "isotope": "17O", "quadrupole_coupling_size_MHz": 1.2, "highest_NQR_line_MHz": 0.341}, "O6": {"Vzz_1e21_V_per_m2": 1.85, "asymmetry": 0.69, "isotope": "17O", "quadrupole_coupling_size_MHz": 1.15, "highest_NQR_line_MHz": 0.319}, "O7": {"Vzz_1e21_V_per_m2": 1.9, "asymmetry": 0.54, "isotope": "17O", "quadrupole_coupling_size_MHz": 1.17, "highest_NQR_line_MHz": 0.335}, "O8": {"Vzz_1e21_V_per_m2": 1.99, "asymmetry": 0.78, "isotope": "17O", "quadrupole_coupling_size_MHz": 1.23, "highest_NQR_line_MHz": 0.337}, "N1": {"Vzz_1e21_V_per_m2": -0.86, "asymmetry": 0.46, "Vzz_axis": "at 68° to its shortest bond (to Zr)", "isotope": "14N", "quadrupole_coupling_size_MHz": 0.426, "highest_NQR_line_MHz": 0.368}, "N2": {"Vzz_1e21_V_per_m2": 1.12, "asymmetry": 0.39, "Vzz_axis": "at 62° to its shortest bond (to Zr)", "isotope": "14N", "quadrupole_coupling_size_MHz": 0.555, "highest_NQR_line_MHz": 0.469}, "N3": {"Vzz_1e21_V_per_m2": 1.34, "asymmetry": 0.48, "Vzz_axis": "at 70° to its shortest bond (to Zr)", "isotope": "14N", "quadrupole_coupling_size_MHz": 0.661, "highest_NQR_line_MHz": 0.575}, "N4": {"Vzz_1e21_V_per_m2": -1.3, "asymmetry": 0.86, "Vzz_axis": "at 34° to its shortest bond (to Zr)", "isotope": "14N", "quadrupole_coupling_size_MHz": 0.643, "highest_NQR_line_MHz": 0.621}, "N5": {"Vzz_1e21_V_per_m2": 1.13, "asymmetry": 0.8, "Vzz_axis": "at 58° to its shortest bond (to Zr)", "isotope": "14N", "quadrupole_coupling_size_MHz": 0.558, "highest_NQR_line_MHz": 0.531}, "N6": {"Vzz_1e21_V_per_m2": 1.46, "asymmetry": 0.5, "Vzz_axis": "at 69° to its shortest bond (to Zr)", "isotope": "14N", "quadrupole_coupling_size_MHz": 0.724, "highest_NQR_line_MHz": 0.632}, "N7": {"Vzz_1e21_V_per_m2": -0.89, "asymmetry": 0.63, "Vzz_axis": "at 63° to its shortest bond (to Zr)", "isotope": "14N", "quadrupole_coupling_size_MHz": 0.438, "highest_NQR_line_MHz": 0.398}, "N8": {"Vzz_1e21_V_per_m2": -1.28, "asymmetry": 0.85, "Vzz_axis": "at 15° to its shortest bond (to Zr)", "isotope": "14N", "quadrupole_coupling_size_MHz": 0.633, "highest_NQR_line_MHz": 0.609}, "N9": {"Vzz_1e21_V_per_m2": 1.74, "asymmetry": 0.44, "Vzz_axis": "at 85° to its shortest bond (to Zr)", "isotope": "14N", "quadrupole_coupling_size_MHz": 0.861, "highest_NQR_line_MHz": 0.74}, "N10": {"Vzz_1e21_V_per_m2": -1.59, "asymmetry": 0.81, "Vzz_axis": "at 28° to its shortest bond (to Zr)", "isotope": "14N", "quadrupole_coupling_size_MHz": 0.787, "highest_NQR_line_MHz": 0.75}, "N11": {"Vzz_1e21_V_per_m2": -1.29, "asymmetry": 0.83, "Vzz_axis": "at 27° to its shortest bond (to Zr)", "isotope": "14N", "quadrupole_coupling_size_MHz": 0.638, "highest_NQR_line_MHz": 0.611}, "N12": {"Vzz_1e21_V_per_m2": -1.11, "asymmetry": 0.98, "isotope": "14N", "quadrupole_coupling_size_MHz": 0.548, "highest_NQR_line_MHz": 0.545}, "N13": {"Vzz_1e21_V_per_m2": 1.47, "asymmetry": 0.83, "Vzz_axis": "at 72° to its shortest bond (to Zr)", "isotope": "14N", "quadrupole_coupling_size_MHz": 0.728, "highest_NQR_line_MHz": 0.697}, "N14": {"Vzz_1e21_V_per_m2": 1.27, "asymmetry": 0.99, "isotope": "14N", "quadrupole_coupling_size_MHz": 0.626, "highest_NQR_line_MHz": 0.624}, "N15": {"Vzz_1e21_V_per_m2": 1.25, "asymmetry": 0.96, "Vzz_axis": "at 45° to its shortest bond (to Zr)", "isotope": "14N", "quadrupole_coupling_size_MHz": 0.62, "highest_NQR_line_MHz": 0.613}, "N16": {"Vzz_1e21_V_per_m2": 1.52, "asymmetry": 0.86, "Vzz_axis": "at 77° to its shortest bond (to Zr)", "isotope": "14N", "quadrupole_coupling_size_MHz": 0.752, "highest_NQR_line_MHz": 0.726}}}, "ground_state": {"method": "r²SCAN", "program": "dft", "energy_above_hull_meV_per_atom": 6, "magnetic_order": "none"}, "notes_on_the_results": {"notes": ["By Löwdin's projections, N10's p orbital along the axis of Vzz holds 1.44 electrons, and the two across it 1.42 each on average; N16's p orbital along the axis of Vzz holds 1.41 electrons, and the two across it 1.44 each on average; N9's p orbital along the axis of Vzz holds 1.40 electrons, and the two across it 1.45 each on average. These counts move charge from anions to cations, so they compare only between sites with like neighbours, and to about 0.03 electron. In our tests an imbalance of under 0.2 electron followed the gradient poorly.", "Where the asymmetry is near 1, Vzz's sign and axis say little.", "The remaining notes are on the crystal's structure and ground state.", "The crystal lies 6 meV per atom above another structure of this formula, one from the Materials Project in space group P1 too but with its atoms arranged differently."]}, "run_times": {"this_property": ["r²SCAN single point with electric field gradients (40 atoms, 96 k-points): 64 s on 16 vCPUs (Intel Xeon).", "r²SCAN single point (40 atoms, 96 k-points): 2.0 min on 16 vCPUs (Intel Xeon).", "Together these used 49 vCPU-minutes."]}}